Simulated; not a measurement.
{"formula": "YB4", "space_group": "P4/mbm", "property": "relaxed structure and ground state", "method": {"name": "r²SCAN+D3", "program": "dft", "in_general": "The crystal is relaxed with density functional theory in a plane-wave PAW code, using r²SCAN+D3, with spin. That is r²SCAN, a meta-GGA functional, with the D3(BJ) correction for dispersion forces. DFT starts from a learned potential's guess (PET-MAD or PET-OMat) where that lies near the starting structure, and from the starting structure too where the guess goes far. A few collinear magnetic orders are tried wherever a moment survives, and the relaxation keeps the starting symmetry unless such an order lowers it. All this is at 0 K, for perfectly ordered crystals, without zero-point energy, spin–orbit coupling or a Hubbard U. D3 adds an attraction between pairs of atoms, whose strength goes by their elements and their numbers of neighbours. It is used with Becke–Johnson damping and without its three-body term. D4 has one, but its pair terms differ too, since they depend on charges and have other fitted numbers. In the binding between layers, chains or molecules, that difference outweighed the triples in about half of 38 crystals that we compared. For some elements the pairs' strength can change abruptly with the number of neighbours, which put steps of up to 75 meV per atom in the energies of their measured crystals as we scaled the cells. Such steps turned up with Cr, Mn, Fe, Co, Ni, Ge, Mo, Tc, Ru, Pd, In, Sn, W, Re, Tl and Pb, though seldom with some of them."}, "structure": {"cell": {"a": 7.077, "c": 4.002}, "sites": [["Y", "4g", 0.182, 0.682, 0], ["B", "4e", 0, 0, 0.2031], ["B", "4h", 0.4128, 0.9128, 0.5], ["B", "8j", 0.0386, 0.1759, 0.5]], "relaxed_in": "r²SCAN+D3", "starting_structure": "a calculated one from the Materials Project", "before_relaxation": {"space_group": "P4/mbm", "cell": {"a": 7.104, "c": 4.019}, "sites": [["Y", "4g", 0.1823, 0.6823, 0], ["B", "4e", 0, 0, 0.203], ["B", "4h", 0.4128, 0.9128, 0.5], ["B", "8j", 0.0383, 0.1758, 0.5]]}}, "values": {"volume_Å3_per_atom": 10.02, "density_g_per_cm3": 4.38, "formation_energy_eV_per_atom": -0.678, "band_gap_eV": 0.0, "magnetic_order": "none"}, "notes_on_the_results": {"notes": ["Relaxed YB₄: space group P4/mbm, 20 atoms in the primitive cell, 10.02 Å³ per atom, 4.38 g/cm³", "Neighbours: Y has 18 B at 2.72 to 3.06 Å and 5 Y (1 at 3.64 and 4 at 3.67 Å). B1 has 5 B (1 at 1.63 and 4 at 1.74 Å) and 4 Y at 2.72 Å. B2 has 3 B (2 at 1.71 and 1 at 1.75 Å) and 6 Y (4 at 2.84 and 2 at 3.06 Å). B3 has 5 B (1 at 1.71, 2 at 1.74 and 2 at 1.80 Å) and 4 Y (2 at 2.73 and 2 at 2.81 Å).", "Formation energy: −0.678 eV per atom, from hcp Y (space group P6_3/mmc, ferromagnetic in r²SCAN+D3, unlike the real metal; the moments lower it by about 40 meV per atom) and α-rhombohedral B (space group R-3m).", "Magnetism: no moments survive from a start with parallel spins.", "Band gap (r²SCAN+D3): none, so it is a metal. Its electrons could fill whole bands, but these overlap the next by at least 0.80 eV. The density of states at the Fermi level, averaged over about 0.1 eV, is 0.10 per eV per atom."]}, "run_times": {"this_calculation": ["r²SCAN+D3 single point, 3 runs (20 atoms): from 7 s (48 k-points, spin-polarised) to 17 s (160 k-points, spin-polarised, light settings) on 4 vCPUs, summing to 34 s.", "r²SCAN+D3 single point (20 atoms, 432 k-points): 3 s on 16 vCPUs (AMD EPYC).", "r²SCAN+D3 relaxation (20 atoms, 180 k-points, 6 steps): 13 s on 16 vCPUs (AMD EPYC).", "r²SCAN+D3 single point with band energies (20 atoms, 216 k-points, bands at 115 k-points): 31 s on 16 vCPUs (Intel Xeon).", "s-dftd3, D3 dispersion energies at several volumes (20 atoms): 2 s on 4 vCPUs (Intel Xeon).", "Together these used 15 vCPU-minutes."]}}